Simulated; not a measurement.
{"material": "HfPt₃ on 4H-SiC(000-1)", "family": "contacts to silicon carbide", "design": {"semiconductor": "4H-SiC", "face": "(000-1)", "contact": "HfPt3"}, "name": "HfPt₃ on 4H-SiC(000-1)", "semiconductor": "4H-SiC", "semiconductor_face": "(000-1)", "contact": "HfPt3", "contact_structure": "relaxed from COD 1523507", "contact_space_group": "P6_3/mmc", "spin": "none, so any magnetic order is left out", "terminating_element": null, "segregated_element": null, "method": "Periodic cells of alternating semiconductor and contact, each with two interfaces and its own orientation of the contact, which takes the strain. The learned potential PET-MAD chose each cell's endings and arrangement. Our DFT code then relaxed all but the semiconductor's middle in r²SCAN (PAW, 480 eV). A barrier joins r²SCAN's Fermi level to the bulk's HSE06 band edges through the electrostatic potential in that middle, with spin–orbit coupling in the valence edge. It is the named face's, and the interface energy is the mean of that face's and the opposite one's. The interface energy is against the bulk semiconductor and the strained contact, whose strain energy is the learned potential's, at the chemical potentials given, which are in the middle of any range that is left free, and against the pure element for any added atoms. That with no reservoir has each cell at the potentials that favour it least, of those that the two crystals allow. A relaxation has settled once its forces are under 0.12 eV/Å and the next step promises under 0.03 eV, or once they are under 0.35 eV/Å and two steps have gained under 0.03 eV.", "check_against_measurements": {"summary": "This method failed its comparison with measurements on such contacts. Against 8 published barriers of cleanly laid or reacted contacts on bare 6H-SiC, it was 0.39 eV off (root mean square), and 0.18 eV too high on average. Seven more, on oxygen-covered 3C-SiC, were 0.71 eV too low. Over all 15, the difference between two contacts was 0.51 eV off, which is worse than the 0.41 eV of predicting none, and had the right sign in only 12 of 23 pairs that differ by 0.2 eV or more. Most compounds, and interface energies, are unchecked. The calculated gaps are 0.11 to 0.14 eV under the measured ones in Hara's thesis (Kyoto University). So these values are this method's, and aren't known to be a real contact's.", "properties": {}}, "notes": ["with one cell, the barrier is that of the arrangement found, and another search could give a different one", "on this polar face the barrier is rough, as the potential's slope in the semiconductor's middle is followed in a straight line to the face", "every interface is clean and at 0 K; the search lets the outer 3 to 4 Å of each crystal mix, which for a reactive metal can take up most or all of the contact, as that may be only 11 Å thick", "the search is short and can miss the lowest arrangement, and the barriers have no image lowering or band bending", "the k-mesh is shifted to leave out the zone's centre, so states at a band's very edge aren't sampled; a negative barrier means that the Fermi level lies in the band, and its size is rough", "VASP supplied the band edges' small steps from the k-mesh to the true extrema, and the spin–orbit shift", "the search could add or remove outer atoms, so the element that meets the contact needn't be the one that usually ends this face"], "electron_barrier_eV": 1.46, "hole_barrier_eV": 1.67, "hse06_band_gap_eV": 3.14, "interface_energy_J_per_m2": 1.46, "interface_energy_with_no_reservoir_J_per_m2": 2.56, "values_are": "means over the cells", "cells_without_a_result": 0, "barrier_standard_error_eV": 0.27, "barrier_standard_error_is": "from the 0.27 eV by which such a contact's cells usually scatter", "chemical_potentials_against_the_elements_eV": {"Si": -0.36, "C": -0.36, "Hf": -2.3, "Pt": -0.77}, "cells": [{"contact_face": "(10-10)", "contact_strains_percent": [-0.3, -6.0], "area_angstrom2": 49.2, "formula": "C54Hf8Pt30Si60", "electron_barrier_eV": 1.46, "hole_barrier_eV": 1.67, "interface_energy_J_per_m2": 1.46, "rough_electron_barrier_at_the_opposite_face_eV": 1.74, "k_mesh": [6, 4, 1], "largest_force_eV_per_angstrom": 0.075, "relaxation_settled": true, "thickest_mixed_layer_angstrom": 0.4, "contact_atoms": 38, "contact_atoms_over_3.6_angstrom_from_the_semiconductors": 20, "structure_from_the_learned_potential": {"lattice_angstrom": [[4.614, 2.664, 0.0], [-4.614, 7.991, 0.0], [0.928, -1.261, 36.937]], "species": ["Pt", "Pt", "Hf", "Pt", "Pt", "Si", "Pt", "Pt", "Pt", "Pt", "Si", "Si", "Si", "Si", "Si", "Si", "C", "C", "C", "C", "C", "C", "Si", "Si", "Si", "Si", "Si", "Si", "C", "C", "C", "C", "C", "C", "Si", "Si", "Si", "Si", "Si", "Si", "C", "C", "C", "C", "C", "C", "Si", "Si", "Si", "Si", "Si", "Si", "C", "C", "C", "C", "C", "C", "Si", "Si", "Si", "Si", "Si", "Si", "C", "C", "C", "C", "C", "C", "Si", "Si", "Si", "Si", "Si", "Si", "C", "C", "C", "C", "C", "C", "Si", "Si", "Si", "Si", "Si", "Si", "C", "C", "C", "C", "C", "C", "Si", "Si", "Si", "Si", "Si", "Si", "C", "C", "C", "C", "C", "C", "Si", "Si", "Si", "Si", "Si", "Si", "C", "C", "C", "C", "C", "C", "Si", "Si", "Si", "Si", "Si", "Pt", "Pt", "Pt", "Pt", "Pt", "Pt", "Hf", "Pt", "Pt", "Pt", "Pt", "Hf", "Hf", "Pt", "Pt", "Hf", "Pt", "Pt", "Pt", "Pt", "Pt", "Pt", "Hf", "Pt", "Pt", "Pt", "Pt", "Hf", "Hf"], "cartesian_positions_angstrom": [[-1.161, 2.9, -14.938], [1.173, 4.247, -14.839], [-0.088, 8.842, -13.858], [-2.604, 4.98, -12.791], [-0.072, 0.6, -12.786], [-0.063, 3.523, -12.87], [-2.156, 7.646, -12.804], [2.016, 2.389, -12.733], [-0.012, 5.891, -12.729], [2.536, 5.028, -12.496], [-3.036, 5.312, -10.471], [-1.572, 7.972, -10.483], [0.005, 0.046, -10.47], [0.003, 5.381, -10.389], [1.584, 2.642, -10.39], [3.046, 5.312, -10.285], [-0.002, 8.881, -9.903], [0.017, 3.563, -9.801], [-3.072, 8.868, -9.756], [-1.547, 6.226, -9.755], [1.532, 6.241, -9.698], [3.093, 3.535, -9.698], [-0.006, 8.879, -7.941], [-1.545, 6.222, -7.875], [-3.075, 8.874, -7.875], [0.012, 3.561, -7.879], [1.533, 6.231, -7.837], [3.084, 3.543, -7.837], [-3.092, 7.097, -7.267], [-1.531, 9.753, -7.255], [-0.012, 7.12, -7.255], [0.008, 1.784, -7.247], [-1.528, 4.446, -7.247], [1.541, 4.444, -7.239], [-1.532, 9.761, -5.357], [0.006, 1.781, -5.352], [-0.004, 7.114, -5.358], [-3.084, 7.1, -5.363], [1.538, 4.441, -5.348], [-1.532, 4.445, -5.352], [0.0, 8.88, -4.716], [1.54, 0.885, -4.724], [1.538, 6.221, -4.724], [-1.54, 6.221, -4.724], [3.08, 3.55, -4.724], [0.001, 3.554, -4.716], [0.0, 8.879, -2.832], [1.538, 0.888, -2.832], [1.538, 6.215, -2.832], [-1.538, 6.215, -2.832], [3.076, 3.552, -2.832], [0.0, 3.552, -2.832], [-3.076, 5.327, -2.209], [-1.538, 7.991, -2.209], [-1.538, 2.664, -2.209], [0.0, 5.327, -2.209], [0.0, 0.0, -2.209], [1.538, 2.664, -2.209], [-3.076, 5.327, -0.315], [-1.538, 7.991, -0.315], [-1.538, 2.664, -0.315], [0.0, 5.327, -0.315], [0.0, 0.0, -0.315], [1.538, 2.664, -0.315], [0.0, 8.879, 0.315], [1.538, 0.888, 0.315], [1.538, 6.215, 0.315], [-1.538, 6.215, 0.315], [3.076, 3.552, 0.315], [0.0, 3.552, 0.315], [0.0, 8.879, 2.203], [1.538, 0.888, 2.203], [1.538, 6.215, 2.203], [-1.538, 6.215, 2.203], [3.076, 3.552, 2.203], [0.0, 3.552, 2.203], [-1.538, 9.767, 2.826], [0.0, 1.776, 2.826], [0.0, 7.103, 2.826], [-3.076, 7.103, 2.826], [1.538, 4.44, 2.826], [-1.538, 4.44, 2.826], [-1.536, 9.765, 4.721], [0.003, 1.776, 4.719], [0.002, 7.104, 4.723], [-3.075, 7.102, 4.722], [1.537, 4.441, 4.721], [-1.537, 4.441, 4.722], [0.001, 8.88, 5.359], [1.538, 0.886, 5.357], [1.54, 6.215, 5.359], [-1.536, 6.216, 5.351], [3.078, 3.552, 5.346], [-0.001, 3.55, 5.357], [3.078, 3.55, 7.225], [-1.532, 6.215, 7.238], [-3.076, 8.869, 7.244], [-0.006, 3.552, 7.244], [1.536, 6.213, 7.25], [-0.0, 8.873, 7.251], [1.545, 2.664, 7.845], [-3.063, 5.331, 7.864], [-1.54, 7.986, 7.873], [-0.001, 5.323, 7.874], [4.599, 2.665, 7.879], [3.073, 5.309, 7.88], [1.536, 2.659, 9.714], [-3.029, 5.35, 9.764], [4.591, 2.652, 9.777], [3.059, 5.306, 9.777], [-1.529, 7.958, 9.785], [-0.021, 5.348, 9.785], [-0.003, 3.536, 10.334], [1.525, 0.888, 10.336], [0.011, 8.881, 10.355], [1.549, 6.216, 10.357], [-1.516, 6.224, 10.444], [3.047, 3.53, 10.488], [0.097, 3.244, 12.151], [1.314, 1.124, 12.152], [1.362, 6.55, 12.176], [0.199, 8.554, 12.175], [2.674, 3.314, 12.416], [-1.124, 6.454, 12.671], [0.953, 4.838, 13.722], [-1.488, 9.06, 13.722], [-3.625, 7.464, 13.739], [-1.494, 3.782, 13.742], [3.234, 3.642, 14.695], [0.852, 2.267, 14.782], [-0.274, 6.944, 15.327], [-2.552, 5.628, 15.454], [-0.251, 4.297, 16.307], [-2.556, 8.285, 16.307], [2.035, 5.648, 16.353], [-0.244, 9.592, 16.353], [2.031, 2.946, 17.193], [-0.244, 1.634, 17.198], [-1.414, 6.285, 17.899], [0.883, 7.613, 18.017], [-1.415, 3.648, 18.865], [-3.7, 7.603, 18.867], [0.88, 4.971, 18.868], [-1.406, 8.929, 18.872], [0.904, 2.296, 19.635], [3.199, 3.621, 19.635], [-0.249, 6.957, 20.544], [-2.581, 5.611, 20.528], [2.022, 5.667, 21.408], [-0.23, 9.566, 21.412], [-0.301, 4.366, 21.481], [-2.519, 8.208, 21.479]]}, "structure_relaxed_in_r2scan": {"lattice_angstrom": [[4.614, 2.664, 0.0], [-4.614, 7.991, 0.0], [0.917, -1.259, 36.966]], "species": ["Pt", "Pt", "Hf", "Pt", "Pt", "Si", "Pt", "Pt", "Pt", "Pt", "Si", "Si", "Si", "Si", "Si", "Si", "C", "C", "C", "C", "C", "C", "Si", "Si", "Si", "Si", "Si", "Si", "C", "C", "C", "C", "C", "C", "Si", "Si", "Si", "Si", "Si", "Si", "C", "C", "C", "C", "C", "C", "Si", "Si", "Si", "Si", "Si", "Si", "C", "C", "C", "C", "C", "C", "Si", "Si", "Si", "Si", "Si", "Si", "C", "C", "C", "C", "C", "C", "Si", "Si", "Si", "Si", "Si", "Si", "C", "C", "C", "C", "C", "C", "Si", "Si", "Si", "Si", "Si", "Si", "C", "C", "C", "C", "C", "C", "Si", "Si", "Si", "Si", "Si", "Si", "C", "C", "C", "C", "C", "C", "Si", "Si", "Si", "Si", "Si", "Si", "C", "C", "C", "C", "C", "C", "Si", "Si", "Si", "Si", "Si", "Pt", "Pt", "Pt", "Pt", "Pt", "Pt", "Hf", "Pt", "Pt", "Pt", "Pt", "Hf", "Hf", "Pt", "Pt", "Hf", "Pt", "Pt", "Pt", "Pt", "Pt", "Pt", "Hf", "Pt", "Pt", "Pt", "Pt", "Hf", "Hf"], "cartesian_positions_angstrom": [[-1.182, 2.881, -14.953], [1.17, 4.237, -14.824], [-0.115, 8.821, -13.867], [-2.603, 4.977, -12.81], [-0.071, 0.596, -12.808], [-0.072, 3.514, -12.879], [-2.17, 7.632, -12.738], [2.022, 2.384, -12.743], [-0.008, 5.894, -12.742], [2.535, 5.022, -12.519], [-3.036, 5.307, -10.466], [-1.565, 7.978, -10.453], [0.0, 0.049, -10.466], [0.006, 5.388, -10.398], [1.591, 2.643, -10.399], [3.041, 5.31, -10.301], [0.004, 8.884, -9.893], [0.016, 3.563, -9.816], [-3.072, 8.872, -9.755], [-1.544, 6.226, -9.755], [1.532, 6.24, -9.689], [3.092, 3.538, -9.689], [-0.003, 8.88, -7.929], [-1.542, 6.221, -7.873], [-3.074, 8.875, -7.873], [0.011, 3.56, -7.888], [1.533, 6.229, -7.836], [3.084, 3.544, -7.835], [-3.088, 7.098, -7.259], [-1.531, 9.753, -7.247], [-0.01, 7.119, -7.247], [0.009, 1.785, -7.244], [-1.527, 4.446, -7.244], [1.539, 4.442, -7.234], [-1.534, 9.76, -5.354], [0.005, 1.781, -5.351], [-0.005, 7.112, -5.354], [-3.083, 7.1, -5.359], [1.536, 4.44, -5.347], [-1.532, 4.443, -5.351], [0.0, 8.88, -4.715], [1.538, 0.886, -4.722], [1.537, 6.219, -4.723], [-1.54, 6.219, -4.722], [3.078, 3.551, -4.723], [0.0, 3.553, -4.714], [0.0, 8.879, -2.832], [1.538, 0.888, -2.832], [1.538, 6.215, -2.832], [-1.538, 6.215, -2.832], [3.076, 3.552, -2.832], [0.0, 3.552, -2.832], [-3.076, 5.327, -2.209], [-1.538, 7.991, -2.209], [-1.538, 2.664, -2.209], [0.0, 5.327, -2.209], [0.0, 0.0, -2.209], [1.538, 2.664, -2.209], [-3.076, 5.327, -0.315], [-1.538, 7.991, -0.315], [-1.538, 2.664, -0.315], [0.0, 5.327, -0.315], [0.0, 0.0, -0.315], [1.538, 2.664, -0.315], [0.0, 8.879, 0.315], [1.538, 0.888, 0.315], [1.538, 6.215, 0.315], [-1.538, 6.215, 0.315], [3.076, 3.552, 0.315], [0.0, 3.552, 0.315], [0.0, 8.879, 2.203], [1.538, 0.888, 2.203], [1.538, 6.215, 2.203], [-1.538, 6.215, 2.203], [3.076, 3.552, 2.203], [0.0, 3.552, 2.203], [-1.538, 9.767, 2.826], [0.0, 1.776, 2.826], [0.0, 7.103, 2.826], [-3.076, 7.103, 2.826], [1.538, 4.44, 2.826], [-1.538, 4.44, 2.826], [-1.536, 9.765, 4.721], [0.003, 1.777, 4.718], [0.004, 7.105, 4.722], [-3.074, 7.102, 4.721], [1.538, 4.441, 4.721], [-1.537, 4.441, 4.721], [0.002, 8.881, 5.357], [1.538, 0.886, 5.354], [1.542, 6.215, 5.357], [-1.532, 6.217, 5.349], [3.08, 3.553, 5.344], [-0.001, 3.551, 5.354], [3.085, 3.556, 7.224], [-1.529, 6.219, 7.236], [-3.07, 8.876, 7.242], [0.001, 3.556, 7.242], [1.541, 6.214, 7.25], [0.002, 8.881, 7.25], [1.554, 2.672, 7.841], [-3.061, 5.335, 7.853], [-1.536, 7.991, 7.87], [0.002, 5.327, 7.87], [4.606, 2.674, 7.878], [3.081, 5.314, 7.878], [1.546, 2.667, 9.71], [-3.033, 5.351, 9.748], [4.601, 2.662, 9.78], [3.069, 5.315, 9.781], [-1.526, 7.971, 9.78], [-0.011, 5.346, 9.78], [0.012, 3.537, 10.337], [1.532, 0.904, 10.336], [0.013, 8.887, 10.346], [1.553, 6.22, 10.346], [-1.513, 6.228, 10.43], [3.062, 3.542, 10.495], [0.128, 3.256, 12.158], [1.349, 1.145, 12.158], [1.376, 6.574, 12.163], [0.232, 8.558, 12.163], [2.662, 3.311, 12.411], [-1.177, 6.422, 12.626], [0.918, 4.901, 13.742], [-1.445, 8.997, 13.743], [-3.608, 7.47, 13.746], [-1.486, 3.792, 13.746], [3.184, 3.613, 14.689], [0.811, 2.243, 14.76], [-0.275, 6.943, 15.31], [-2.539, 5.636, 15.446], [-0.258, 4.274, 16.317], [-2.578, 8.292, 16.317], [2.012, 5.656, 16.343], [-0.247, 9.568, 16.343], [2.013, 2.936, 17.206], [-0.261, 1.623, 17.201], [-1.428, 6.277, 17.881], [0.866, 7.602, 18.041], [-1.432, 3.643, 18.873], [-3.712, 7.59, 18.873], [0.867, 4.963, 18.873], [-1.418, 8.922, 18.874], [0.891, 2.289, 19.632], [3.183, 3.612, 19.652], [-0.262, 6.95, 20.527], [-2.602, 5.599, 20.528], [1.999, 5.654, 21.436], [-0.253, 9.556, 21.438], [-0.318, 4.349, 21.438], [-2.543, 8.203, 21.438]]}}], "notes_on_the_results": {"notes": ["the search could add or remove atoms at the chemical potentials given, as if from a reservoir, and the interface energy includes what that gained; had the two crystals been their only source, with pure elements left over, the same cells would give 2.56 J/m², or less if those elements reacted in turn"]}, "run_times": ["structure search with the learned potential PET-MAD, 2 runs (80 to 152 atoms): 380 to 793 s each on 16 vCPUs (Intel Xeon).", "r²SCAN relaxation in our DFT code (152 atoms): 160 s on 16 vCPUs (AMD EPYC).", "r²SCAN single point in our DFT code (152 atoms): 407 s on 16 vCPUs (AMD EPYC)."]}